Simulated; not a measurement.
{"formula": "ZnSc4N2S", "space_group": "P-6m2", "property": "orbital make-up of the electronic states", "method": {"name": "r²SCAN, with Löwdin's projections of the states", "program": "our DFT code", "known_error": "In our tests on 61 crystals, our DFT code and VASP agreed within 0.05 eV on a centre and 1 point on a share nine times in ten, but another choice of orbitals often changes a share by 10 to 60% of itself, and typically moves a centre by 0.1 eV, or by 0.3 for an early metal's d and 0.7 for a metal's p."}, "notes": ["Our DFT code projects the states on free atoms' orbitals, made orthogonal by Löwdin's method, and our own script averages over energy, so counts and shares are approximate.", "A shell's centre is the mean energy of the middle 80% of its filled states, over all its element's atoms, and its marks are the means around their 10% and 90% points. Its count includes its share of the bonds, so a formally empty shell has one too.", "What a shell has below the lowest energy that is counted, as in the 2s bands of N, O and F, is left out, so its count can be short.", "In our tests against measurement (in arXiv:1505.05245 and arXiv:2007.11150), r²SCAN put the d states of Zn and Cd 1.6 to 3.2 eV too high.", "Energies are from the Fermi level, and states are counted down to −12 eV, or −17 for Zn 3d. A shell may have gaps between its marks, so its centre is a mean and needn't be a level. Weight in a distant band can pull a mark far out, and the centre too.", "Densities of states are of both spins, and are converged to about 5%, except beside narrow peaks and in dips. Those at the Fermi level are averaged over about 0.1 eV, so beside a steep edge they take in its tail.", "The rest of the states lies in shells that aren't named, such as most elements' outer s, or in no orbital, as between the atoms. Most metals' empty p shells aren't projected on, so their neighbours' counts and shares take in part of that weight.", "The d shell of Sc is wide enough to take in part of the neighbours' states, so its weight in the filled states and at the Fermi level can be too high."], "structure": {"cell": {"a": 3.3, "c": 12.816}, "sites": [["Zn", "1a", 0, 0, 0], ["Sc", "2g", 0, 0, 0.3618], ["Sc", "2h", "1/3", "2/3", 0.1727], ["N", "2i", "2/3", "1/3", 0.2719], ["S", "1d", "1/3", "2/3", 0.5]], "relaxed_in": "r²SCAN", "starting_structure": "a calculated one from the Open Quantum Materials Database"}, "values": {"filled_shells": {"Zn 3d": {"electrons_per_atom": 10.0, "centre_eV": -7.05, "lower_mark_eV": -7.2, "upper_mark_eV": -6.9}, "Sc 3d": {"electrons_per_atom": 1.7, "centre_eV": -2.82, "lower_mark_eV": -5.5, "upper_mark_eV": -0.3}, "N 2p": {"electrons_per_atom": 4.3, "centre_eV": -4.16, "lower_mark_eV": -5.3, "upper_mark_eV": -3.5}, "S 3p": {"electrons_per_atom": 4.8, "centre_eV": -4.79, "lower_mark_eV": -6.4, "upper_mark_eV": -2.9}}, "states_at_the_fermi_level_per_eV_per_atom": 0.5, "mean_states_per_eV_per_atom_in_ranges_from_the_fermi_level": {"−1.5 to 0 eV": 0.33, "−0.3 to 0 eV": 0.33, "0 to 0.3 eV": 0.55, "0 to 1.5 eV": 0.42}, "shares_at_the_fermi_level_percent": {"Sc 3d": 78, "N 2p": 3, "S 3p": 1, "the rest": 18}, "states_at_the_fermi_level_per_eV_per_atom_of_its_element": {"Zn 3d": 0.014, "Sc 3d": 0.78, "N 2p": 0.057, "S 3p": 0.038}}, "ground_state": {"method": "r²SCAN", "program": "our DFT code", "energy_above_hull_meV_per_atom": 107, "magnetic_order": "none"}, "notes_on_the_results": {"notes": ["Within 1.5 eV of the Fermi level the density of states, per eV and atom and averaged over about 0.1 eV, is highest (0.66) at −0.75 eV. It stays above half of that from −0.97 to −0.28 eV. Within 1.5 eV of the Fermi level it is lowest (0.039) at the lower end of that range."]}, "run_times": {"this_property": ["Our DFT code, r²SCAN single point with density of states (8 atoms, 432 k-points, 2,645-point k-mesh for the density of states): 79 s on 4 vCPUs (Intel Xeon)."]}}